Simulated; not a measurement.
{"formula": "Y4AuZn3", "space_group": "P4/mmm", "property": "Bader charges", "method": {"name": "r²SCAN, with Bader's analysis of the density", "program": "our DFT code", "known_error": "In our tests on over 100 crystals, our DFT code's and VASP's mean charges of an element differed by 0.01 e in the median, and by about 0.3 e at most, in perchlorates, where our DFT code's match a calculation with all the electrons."}, "notes": ["Sites are numbered by element in the order of the structure's list, and are given only where an element's atoms differ by 0.05 e or more.", "A Bader charge is not an oxidation state: in a salt it's usually smaller, and in an alloy it also counts how the atoms share the space.", "Our own script averages the atoms' charges, and gives any maximum of the density on a bond between two like atoms of a non-metal or metalloid to those atoms.", "Electrons between the atoms, as in an electride, count as an atom's unless the density has a maximum there.", "The values leave out spin–orbit coupling."], "structure": {"cell": {"a": 3.574, "c": 14.227}, "sites": [["Y", "2g", 0, 0, 0.1254], ["Y", "2g", 0, 0, 0.3751], ["Au", "1c", 0.5, 0.5, 0], ["Zn", "1d", 0.5, 0.5, 0.5], ["Zn", "2h", 0.5, 0.5, 0.2534]], "relaxed_in": "r²SCAN", "starting_structure": "a calculated one from the Alexandria database"}, "values": {"mean_charges_e": {"Y": 1.55, "Au": -1.85, "Zn": -1.45}, "charges_of_unlike_sites_e": {"Y1": 1.62, "Y2": 1.48}, "mean_basin_volumes_Å3": {"Y": 17.1, "Au": 31.3, "Zn": 27.4}}, "ground_state": {"method": "r²SCAN", "program": "our DFT code", "energy_above_hull_meV_per_atom": 8, "magnetic_order": "none"}, "run_times": {"this_property": ["Our DFT code, r²SCAN single point with Bader charges (8 atoms, 484 k-points): 20 s on 4 vCPUs (AMD EPYC)."]}}